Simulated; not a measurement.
{"material": "Fm-3m Ag(111) on Pm-3m FeNi₃(111)", "family": "joints between two conductors", "design": {"substrate": "FeNi3", "film": "Ag", "fit": 1}, "method": "One abrupt interface between two stoichiometric slabs in vacuum, at 0 K, with the film strained to the substrate. Indices are on the axes of each space group's standard setting. Each crystal was relaxed beforehand in r²SCAN+rVV10 in VASP. The learned potential PET-MAD ranked its faces and endings, and with D3 chose the arrangement, and but for magnetic metals and some other magnets set the film's thinning and inner displacements and each slab's far face, which DFT holds as they are. r²SCAN+rVV10 in our DFT code (PAW, 480 eV, dipole correction) relaxed up to 6 Å on each side of the interface, and the same atoms of each slab alone, for up to three pairs of endings. The values are those of the pair with the highest work of separation less the cost of its two cuts, which is the potential's less what the bare slabs gain in DFT.", "check_against_measurements": {"summary": "The works were compared with published values for 30 pairs. The 6 pairs of solid elements, whose values rest on estimated surface energies, were 0.27 J/m² off (root mean square), but the 24 of a metal on a carbide, nitride or boride, mostly measured as liquid drops and then raised by 28% (the median by which the solid metals' calculated surface energies exceed their liquids' measured surface tensions), were 1.3 J/m² too high on average, and their differences hardly beat predicting none (1.15 against 1.26 J/m²). The work functions of 41 faces, nearly all of elements, were 0.31 eV off, and 0.11 eV too low on average. Works between other compounds, and the distance, are unchecked. About a fifth of the library was added after this comparison: most of its magnets, ordered alloys and semimetals, every crystal of over 24 atoms, and those with Pr, Nd or a noble gas.", "properties": {"work of separation": {"bar": "missed, with an error in a change of 1.18 J/m², against a bar of 0.45 and 1.44 for predicting no change", "least_change_taken_as_resolved": "1.45 J/m²"}, "contact potential": {"bar": "missed, with an error in a change of 0.41 eV, against a bar of 0.30 and 0.82 for predicting no change", "least_change_taken_as_resolved": "0.45 eV"}}}, "warnings": ["Nothing tests how far the two crystals would react in time, or whether this interface could be grown. Other faces, endings or oxygen contents can give very different values."], "substrate": {"formula": "FeNi3", "space_group": "Pm-3m", "lattice_lengths_A": [3.505, 3.505, 3.505], "face": "(111)", "cells_in_the_ending": 1, "outer_planes_before_relaxing": "FeNi₃, FeNi₃ at 2.0 Å", "on_the_relaxed_bare_face": "each element's outermost atom lies at a depth of 0.0 Å for Fe and 0.0 Å for Ni", "bare_work_function_eV": 5.16}, "film": {"formula": "Ag", "space_group": "Fm-3m", "lattice_lengths_A": [4.083, 4.083, 4.083], "face": "(111)", "cells_in_the_ending": 1, "outer_planes_before_relaxing": "Ag, Ag at 2.4 Å", "note": "The lattice lengths are the unstrained crystal's, and the bare levels the strained film's.", "bare_work_function_eV": 4.52}, "fit": "3 cells of Ag(111) on 1 of FeNi₃(111), with [11-2] along [10-1], in 21.3 Å² and 39 atoms; the film is strained by −0.9% and −0.9% in the plane and +0.8% along its normal", "values": {"work_of_separation_J_per_m2": 2.81, "shortest_distance_across_A": 2.51, "contact_potential_eV": -0.64}, "standard_errors": {}, "definitions": {"work_of_separation_J_per_m2": "The energy to part the interface into two relaxed slabs, with the film still strained.", "shortest_distance_across_A": "The shortest distance between an atom of the substrate and one of the film.", "contact_potential_eV": "The film's work function less the substrate's, on the bare faces that join."}, "search": ["the learned potential PET-MAD, with D3's dispersion, relaxed 32 placings, and has a work of separation of 3.10 J/m² for this one", "FeNi₃ ends, before relaxing and in one cell of its face, in FeNi₃, FeNi₃ at 2.0 Å", "the potential has no spin, and was given Cr in place of Fe", "in the search, ferromagnetic FeNi₃ kept its bulk's structure throughout"], "other_endings": [], "bonding": "shortest distance across 2.51 Å (Ag–Ni, the film's atom first); contacts within 1.17 times their covalent radii and 0.7 Å of both atoms' shortest: Ag–Ni 23.5 per nm² at 2.51–2.74 Å, Ag–Fe 9.4 per nm² at 2.73–2.74 Å", "structure": {"cell_A": [[4.956, 0.0, 0.0], [-2.478, 4.292, 0.0], [0.0, 0.0, 35.84]], "symbols": "Fe Ni Ni Ni Fe Ni Ni Ni Fe Ni Ni Ni Fe Ni Ni Ni Fe Ni Ni Ni Fe Ni Ni Ni Ag Ag Ag Ag Ag Ag Ag Ag Ag Ag Ag Ag Ag Ag Ag", "substrate_atoms": 24, "positions_from_the_learned_potential_A": [[2.48, 1.43, 6.93], [-1.24, 3.58, 6.93], [-0.0, 1.43, 6.93], [1.24, 3.58, 6.93], [0.0, 2.86, 8.95], [3.72, 0.72, 8.95], [2.48, 2.86, 8.95], [1.24, 0.72, 8.95], [0.0, 0.0, 10.98], [1.24, 2.15, 10.98], [2.48, -0.0, 10.98], [-1.24, 2.15, 10.98], [2.48, 1.43, 13.0], [-1.24, 3.58, 13.0], [-0.0, 1.43, 13.0], [1.24, 3.58, 13.0], [-0.0, 2.86, 15.02], [3.72, 0.72, 15.02], [2.48, 2.86, 15.02], [1.24, 0.72, 15.02], [0.0, 0.0, 17.05], [1.24, 2.15, 17.05], [2.48, -0.0, 17.05], [-1.24, 2.15, 17.05], [0.42, 0.74, 28.91], [1.25, 2.17, 26.53], [-0.41, 2.17, 24.16], [0.41, 0.73, 21.79], [1.25, 2.19, 19.52], [2.9, 2.17, 28.91], [-1.23, 3.6, 26.53], [2.07, 3.6, 24.16], [2.91, 2.18, 21.8], [-1.22, 3.6, 19.37], [0.42, 3.6, 28.91], [3.72, 0.74, 26.53], [2.07, 0.74, 24.16], [0.41, 3.62, 21.8], [3.72, 0.75, 19.38]], "relaxed_positions_A": [[2.48, 1.43, 6.93], [-1.24, 3.58, 6.93], [0.0, 1.43, 6.93], [1.24, 3.58, 6.93], [0.0, 2.86, 8.95], [3.72, 0.72, 8.95], [2.48, 2.86, 8.95], [1.24, 0.72, 8.95], [0.0, 0.0, 10.98], [1.24, 2.15, 10.98], [2.48, 0.0, 10.98], [-1.24, 2.15, 10.98], [2.48, 1.43, 13.0], [-1.24, 3.57, 12.99], [-0.0, 1.43, 13.0], [1.24, 3.58, 13.0], [-0.01, 2.86, 15.06], [3.72, 0.71, 15.03], [2.49, 2.86, 15.01], [1.24, 0.7, 15.01], [-0.01, -0.0, 17.05], [1.24, 2.14, 16.95], [2.47, 0.0, 17.05], [-1.25, 2.15, 17.05], [0.43, 0.76, 28.89], [1.26, 2.19, 26.52], [-0.4, 2.2, 24.15], [0.42, 0.74, 21.77], [1.24, 2.17, 19.46], [2.91, 2.19, 28.89], [-1.22, 3.62, 26.52], [2.08, 3.63, 24.15], [2.91, 2.18, 21.78], [-1.22, 3.59, 19.37], [0.43, 3.63, 28.89], [3.73, 0.76, 26.52], [2.08, 0.76, 24.15], [0.42, 3.62, 21.78], [3.71, 0.74, 19.38]], "largest_force_eV_per_A": 0.043}, "run_times": ["structure search with the learned potential PET-MAD and D3 (39 atoms): 61 s on 16 vCPUs (AMD EPYC).", "r²SCAN+rVV10 relaxation of a slab in our DFT code, 3 runs (15 to 39 atoms): 25 to 201 s each on 16 vCPUs (AMD EPYC, Intel Xeon).", "r²SCAN+rVV10 single point of a slab in our DFT code, 3 runs (15 to 39 atoms): 30 to 331 s each on 16 vCPUs (AMD EPYC, Intel Xeon)."]}